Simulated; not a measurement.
{"formula": "Y4CrOS6", "space_group": "Pmn2_1", "property": "surface energy and band edges", "of": {"face": "(1 0 0)", "termination": "S (out of YS2), with YS (out of YS2) at 1.03 Å and Y2CrOS2 at 2.84 Å beneath it as cut"}, "method": {"name": "r²SCAN on a slab, with HSE06 for the band edges that are marked so", "program": "dft"}, "notes": ["The cut isn't flat, but goes round some atoms.", "The slab is bare and stoichiometric. A learned potential (PET-OMat) chose its cut and starting positions, from which r²SCAN relaxed it, with its middle held.", "The remaining notes are on the crystal's structure and ground state.", "r²SCAN can choose the wrong magnetic order, or give one to a crystal that really has none.", "r²SCAN puts the magnetic metals Cr, Fe and Co too low in energy beside many of their compounds, so this crystal's energy above the hull may be too high."], "caution": "Some of these results are doubtful; see the notes after them.", "values": {"surface_energy_J_per_m2": null, "ionisation_energy_eV": null, "electron_affinity_eV": null}, "structure": {"cell": {"a": 9.067, "b": 15.716, "c": 6.538}, "sites": [["Y", "2a", 0, 0.0496, 0], ["Y", "2a", 0, 0.45, 0.4601], ["Y", "2a", 0, 0.5836, 0.9908], ["Y", "2a", 0, 0.8996, 0.5306], ["Y", "4b", 0.1999, 0.6506, 0.4628], ["Y", "4b", 0.2072, 0.8545, 0.9946], ["Cr", "2a", 0, 0.252, 0.8199], ["Cr", "2a", 0, 0.2531, 0.3192], ["O", "2a", 0, 0.5823, 0.3333], ["O", "2a", 0, 0.9162, 0.8688], ["S", "2a", 0, 0.1256, 0.6175], ["S", "2a", 0, 0.3772, 0.0533], ["S", "2a", 0, 0.7171, 0.7374], ["S", "2a", 0, 0.7779, 0.2473], ["S", "4b", 0.1858, 0.1873, 0.0983], ["S", "4b", 0.187, 0.3113, 0.5658], ["S", "4b", 0.1942, 0.9818, 0.2902], ["S", "4b", 0.2008, 0.5176, 0.7358]], "relaxed_in": "r²SCAN", "starting_structure": "a guess, made by putting other elements into another crystal's structure, and relaxing or resizing it with learned potentials", "slab": {"atoms": 144, "thickness_A": 27.2, "surface_cell": {"a": 6.54, "b": 15.72, "gamma": 90.0}}}, "ground_state": {"method": "r²SCAN", "program": "dft", "energy_above_hull_meV_per_atom": 60, "magnetic_order": "ferrimagnetic"}, "notes_on_the_results": {"notes": ["The slab, or the cell that it's set against, may not have kept the crystal's state of spins and orbitals, since the slab has under a quarter of that cell's gap. So its figures are unreliable, and none is given as a value.", "The cut breaks 15.6 Y–S (2.79 to 3.16 Å) and 7.8 Cr–S (2.45 to 2.68 Å) bonds per nm², besides 3.9 Y–Cr (3.26 to 3.35 Å) contacts, for the two new faces together.", "The remaining notes are on the crystal's structure and ground state.", "The crystal's relaxation began in space group P6_3mc with 24 atoms in the primitive cell, and didn't keep that symmetry.", "Its opposed Cr moments are equal, as in an antiferromagnet, and it counts as ferrimagnetic only because no symmetry relates their sites.", "Against the structure on which the magnetic orders were first compared, the lowest one's relaxation shifts atoms by up to 0.30 Å.", "Without a U, the gap in r²SCAN of a compound with moments on an open d shell can be several times too narrow."], "on_the_method": {"known_error": "None applies, since it gives no value."}}, "run_times": {"this_property": ["The learned potential PET-OMat, first guess at the structure, which DFT may not use (48 atoms): 12 s on 4 vCPUs (AMD EPYC).", "The learned potential PET-OMat, screening and relaxations of candidate slabs, 4 runs: from 2.4 min (at most 96 atoms, 1 face) to 8.0 min (at most 200 atoms, 5 faces) on 16 vCPUs, summing to 20 min.", "r²SCAN relaxation in a fixed cell, 9 runs (spin-polarised, cell with vacuum): from 83 s (48 atoms, 12 k-points, 7 steps) to 14 min (96 atoms, 18 k-points, 6 steps) on 16 vCPUs, summing to 51 min.", "r²SCAN relaxation in a fixed cell, 3 runs (144 atoms, spin-polarised, cell with vacuum): from 5.3 min (12 k-points, 6 steps) to 23 min (18 k-points, 9 steps) on 32 vCPUs, summing to 43 min.", "r²SCAN single point, 13 runs (spin-polarised): from 30 s (48 atoms, 6 k-points, cell with vacuum) to 6.8 min (96 atoms, 36 k-points, cell with vacuum) on 16 vCPUs, summing to 40 min.", "r²SCAN single point, 3 runs (144 atoms, spin-polarised, cell with vacuum): from 10 min (36 k-points) to 14 min (27 k-points) on 32 vCPUs, summing to 37 min.", "r²SCAN single point with band energies, 3 runs (spin-polarised): from 20 s (48 atoms, 8 k-points, bands at 1 k-point) to 5.0 min (96 atoms, 20 k-points, bands at 14 k-points, cell with vacuum) on 16 vCPUs, summing to 6.0 min.", "r²SCAN single point with band energies, 2 runs (144 atoms, 27 k-points, bands at 10 k-points, spin-polarised, cell with vacuum): 13 to 18 min each on 32 vCPUs (Intel Xeon).", "HSE06 single point with band energies (48 atoms, 8 k-points, bands at 2 k-points, spin-polarised): 2.4 min on 32 vCPUs (Intel Xeon).", "HSE06 single point (48 atoms, 6 k-points, spin-polarised, cell with vacuum): 2.8 min on 16 vCPUs (AMD EPYC).", "HSE06 single point, 3 runs (96 atoms, 8 k-points, spin-polarised, cell with vacuum): 34 to 44 min each on 32 vCPUs (Intel Xeon), summing to 1.9 h.", "Together these used 152 vCPU-hours.", "These runs were for 5 cuts of its faces together."]}}